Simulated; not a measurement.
{"formula": "La3AuIn2", "space_group": "P4/mmm", "property": "Bader charges", "method": {"name": "r²SCAN, with Bader's analysis of the density", "program": "our DFT code", "known_error": "In our tests on over 100 crystals, our DFT code's and VASP's mean charges of an element differed by 0.01 e in the median, and by about 0.3 e at most, in perchlorates, where our DFT code's match a calculation with all the electrons."}, "notes": ["Sites are numbered by element in the order of the structure's list, and are given only where an element's atoms differ by 0.05 e or more.", "A Bader charge is not an oxidation state: in a salt it's usually smaller, and in an alloy it also counts how the atoms share the space.", "Our own script averages the atoms' charges, and gives any maximum of the density on a bond between two like atoms of a non-metal or metalloid to those atoms.", "Electrons between the atoms, as in an electride, count as an atom's unless the density has a maximum there.", "The values leave out spin–orbit coupling."], "caution": "The crystal's structure or ground state is in some doubt; see the notes after the results.", "values": {"mean_charges_e": {"La": 1.27, "Au": -1.47, "In": -1.18}, "charges_of_unlike_sites_e": {"La1": 1.18, "La2": 1.32}, "mean_basin_volumes_Å3": {"La": 25.1, "Au": 31.0, "In": 35.3}}, "structure": {"cell": {"a": 3.74, "c": 12.656}, "sites": [["La", "1a", 0, 0, 0], ["La", "2g", 0, 0, 0.3492], ["Au", "1d", 0.5, 0.5, 0.5], ["In", "2h", 0.5, 0.5, 0.1754]], "relaxed_in": "r²SCAN", "starting_structure": "a calculated one from the Alexandria database"}, "ground_state": {"method": "r²SCAN", "program": "our DFT code", "energy_above_hull_meV_per_atom": 40, "magnetic_order": "ferromagnetic", "kind_of_order_is_decided_in_this_method": false}, "notes_on_the_results": {"notes": ["The remaining notes are on the crystal's structure and ground state.", "The magnetic order is undecided, since the lowest states are too close to rank with confidence. DFT often gives a metal weak moments that the real one lacks, so this one's may not be real."]}, "run_times": {"this_property": ["Our DFT code, r²SCAN single point with Bader charges (6 atoms, 484 k-points, spin-polarised): 53 s on 4 vCPUs (AMD EPYC)."]}}